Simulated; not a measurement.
{"material": "A free film of polar orthorhombic (Pca2₁) HfO2 with (010) faces, 8 layers of cations thick, at its crystal's own lattice, with 2 × (H2O taken up) on each face of the cell", "series": ["A free film of polar orthorhombic (Pca2₁) HfO2 with (010) faces, 8 layers of cations thick, at its crystal's own lattice, with both faces ended alike. What changes is the ending.", "A free film of polar orthorhombic (Pca2₁) HfO2 with (010) faces, at its crystal's own lattice, with 2 × (H2O taken up) on each face of the cell. What changes is the thickness.", "A free film of HfO2 with faces that come from the fluorite cube's {100}, 8 layers of cations thick, at its crystal's own lattice, with 2 × (H2O taken up) on each face of the cell. What changes is the phase and its face.", "A free film of a compound in the phase polar orthorhombic (Pca2₁) with (010) faces, 8 layers of cations thick, at its crystal's own lattice, with 2 × (H2O taken up) on each face of the cell. What changes is the compound."], "method": "Plane-wave PAW DFT in VASP 6.6.1, with static nuclei and a 600 eV cutoff, on a neutral periodic film of Hf16O36H8 with 14 Å of vacuum and a dipole correction. It was cut from the crystal's r²SCAN+rVV10 structure (indexed on a cell of 5.225, 5.015 and 5.038 Å at 90.0°, 90.0° and 90.0°), with a face of 5.038 × 5.225 Å at 90.0°. Energies are on a 2×2 k-mesh that is shifted off Γ. Levels are on a 2×2 one with Γ, which can miss a band's edge, and so are HSE06's energies, as differences from r²SCAN+rVV10's. One-shot HSE06 is HSE06's energy and levels on r²SCAN+rVV10's orbitals, without self-consistency. There is no vibrational energy, substrate or electrode. The learned potential PET-MAD, with an electrostatic term of ours, relaxed 740 arrangements of a face on 2 cuts of the crystal, with the inside held, and then 64 whole films. It also relaxed 7 starts made from the forms that like films take at another thickness or strain, in a smaller cell or in a like compound. With steps from PET-MAD, r²SCAN+rVV10 relaxed 7 structures, and this is the lowest that keeps the phase. The others ended +0.07, +0.11, +0.12, +0.22, +0.28 and +0.30 eV from it. No larger cell was searched, and no other phase unless this film or a like one fell into it. Every atom was free, with no symmetry. The other functionals' values are single points on that structure and on its crystal's. By our own marks, a film keeps its phase if at most a twentieth of its middle layers' bonds break, as few are new, and as vectors they lie within 0.35 Å of the crystal's on average. A bond that moves by over 1.2 Å counts as broken.", "known_errors": ["r²SCAN+rVV10's adsorption energies of water, with no vibrations, against 10 heats measured on oxides' powders: 39% off on average (our mark is 25%), and 10 are too large in size; the changes between them are 59% off (mark 50%), and 26 of 33 go the right way. This missed our marks.", "r²SCAN+rVV10's adsorption energies of water and ammonia, with no vibrations, against 6 from thermal desorption off single faces of TiO2 and MgO: 24% off on average (our mark is 25%), and 5 are too large in size; the changes between them are 40% off (mark 50%), and 6 of 6 go the right way. This met our marks.", "r²SCAN+rVV10's surface energies with water, against 7 measured on powders: 62% off on average (our mark is 25%), and 0 are too large in size; the changes between them are 92% off (mark 50%), and 13 of 17 go the right way. This missed our marks.", "The crystals' ionisation energies in HSE06, one-shot or self-consistent, against 9 from photoemission on oxides and GaN: 7% off on average (our mark is 10%), and 3 are too large in size; the changes between them are 71% off (mark 50%), and 24 of 27 go the right way. This missed our marks.", "A search with twice the effort, from another seed, found a lower form, by over 0.02 J/m², in 3 of 34 films with an ending or moved ions that keep their phase. The largest gain was 0.09 J/m², or 8% of their mean surface energy.", "The records give the forms so found, but a film with no such start may have missed as much.", "With hydrogen on the faces, the levels depend on which of several nearly tied arrangements is lowest. In 33 of our first 94 watered films with several forms, those within 0.1 eV of each other differed by over 0.5 eV in the vacuum's step, and by up to 1.9 eV, or 30% of an ionisation energy.", "In PBEsol, Quantum ESPRESSO's energies for each area differ from VASP's by 1.1% on average, in 82 of our bare films.", "On average over the 348 of our bare HfO2 films that had both, one-shot HSE06 differs from self-consistent HSE06 by 0.3% in the energy for each area, +0.05 eV (+0.6%) in the ionisation energy and +0.13 eV (+2.5%) in the gap.", "Another code, our DFT code, with its own PAW files, puts the polar, antipolar and tetragonal crystals' r²SCAN+rVV10 energies over the monoclinic's within 2.1 meV per cation of VASP's, and within 3.5%."], "doubts": ["Some of these results are doubtful; see the notes after them."], "thickness_at_the_crystal's_density_nm": 2.01, "r²SCAN+rVV10_phase": "Of the 68 bonds that its middle has as cut, it has broken 0, and it has made 0 new. As vectors they lie 0.02 Å from the crystal's. The coordination there is 6.8. So it keeps its phase.", "energies": {"about": "The film's energy over that of its crystal and the gases, for the area of its two faces, so it's their mean. The cell takes up 4 H2O, as free molecules at 0 K.", "surface_energy_J_per_m2": {"r²SCAN+rVV10": -0.139, "r²SCAN": -0.184, "PBEsol": -0.199, "LDA": -0.496, "one-shot HSE06": -0.067, "HSE06": -0.072}, "the_compound's_usual_phase": "monoclinic (P2₁/c)", "the_film's_energy_over_that_phase's_crystal_and_the_gases_meV_per_cation": {"r²SCAN+rVV10": 16.3, "r²SCAN": 23.8, "PBEsol": 19.1, "LDA": -53.3, "one-shot HSE06": 58.0, "HSE06": 57.6}, "its_own_crystal's_part_of_that_meV_per_cation": {"r²SCAN+rVV10": 44.8, "r²SCAN": 61.7, "PBEsol": 60.0, "LDA": 48.6, "one-shot HSE06": 71.9, "HSE06": 72.4}, "coverage": "7.60 × (H2O taken up) per nm²", "energy_of_the_change_from_the_bare_film_eV": {"for": "each (H2O taken up)", "r²SCAN+rVV10": -2.028, "r²SCAN": -1.86, "PBEsol": -1.737, "LDA": -2.159, "one-shot HSE06": -1.643, "HSE06": -1.643, "methods_agree_on_the_sign": "yes"}}, "r²SCAN+rVV10_stress": {"about": "The film's stress beyond its crystal's, as the mean of its two faces. It's positive where a face would shrink, and x is along the cell's first axis.", "surface_stress_N_per_m": {"xx": -1.32, "yy": -1.65, "xy": 0.0}}, "r²SCAN+rVV10_polarisation": {"cations'_mean_shift_against_the_anions_along_x_y_and_the_normal_A": {"in_the_crystal": [-0.287, 0.0, 0.0], "in_the_film's_middle": [-0.293, 0.0, 0.0]}, "about_that_shift": "The film's is the crystal's, plus the mean change in each middle cation's offset from the centre of the 8 anions that are its nearest in the unstrained crystal.", "that_shift_in_the_middle_along_the_crystal's_as_percent_of_it": 102}, "levels_eV": {"the_top's_vacuum_over_the_bottom's": {"r²SCAN+rVV10": 0.0, "r²SCAN": 0.0, "PBEsol": 0.0, "LDA": 0.0, "HSE06": 0.0}, "about_the_edges": "Against the vacuum beside each face. The film's own edges are its last filled and first empty levels, wherever in the film they lie. The crystal's edges are those of the bulk, placed by the mean potential at the middle layers' cations, so they leave out surface states and confinement.", "the_film's_own_edges": {"r²SCAN+rVV10": {"top": {"ionisation_energy": 7.27, "electron_affinity": 2.24}, "bottom": {"ionisation_energy": 7.28, "electron_affinity": 2.24}, "gap": 5.04}, "one-shot HSE06": {"top": {"ionisation_energy": 8.05, "electron_affinity": 1.74}, "bottom": {"ionisation_energy": 8.05, "electron_affinity": 1.74}, "gap": 6.31}, "HSE06": {"top": {"ionisation_energy": 8.08, "electron_affinity": 1.86}, "bottom": {"ionisation_energy": 8.08, "electron_affinity": 1.87}, "gap": 6.21}}, "the_crystal's_edges": {"r²SCAN+rVV10": {"top": {"ionisation_energy": 7.26, "electron_affinity": 2.25}, "bottom": {"ionisation_energy": 7.26, "electron_affinity": 2.25}, "gap": 5.01}, "one-shot HSE06": {"top": {"ionisation_energy": 8.01, "electron_affinity": 1.74}, "bottom": {"ionisation_energy": 8.02, "electron_affinity": 1.74}, "gap": 6.27}, "HSE06": {"top": {"ionisation_energy": 8.05, "electron_affinity": 1.87}, "bottom": {"ionisation_energy": 8.05, "electron_affinity": 1.87}, "gap": 6.18}}, "change_in_the_crystal's_ionisation_energy_from_the_bare_film_as_the_faces'_mean": {"r²SCAN+rVV10": -0.56, "one-shot HSE06": -0.56, "HSE06": -0.52, "methods_agree_on_the_sign": "yes"}}, "r²SCAN+rVV10_structure": {"about": "Coordinations are Hoppe's effective ones, with their weighted bond lengths. An anion's charge is Bader's, with its hydrogens'. A face's anions are those down to 1.2 Å under its outer layer of cations.", "space_group_within_0.05_A": "Pca2_1", "its_cut_leaves_two_like_faces": true, "the_crystal": {"coordination": 6.8, "bond_A": 2.131, "bader_charge_e": 2.66, "anions": ["4 O on 3 cations at 2.10 Å, -1.32 e", "4 O on 4 cations at 2.17 Å, -1.34 e"]}, "layers_of_cations_from_the_top": {"coordination": [6.8, 6.8, 6.8, 6.8, 6.8, 6.8, 6.8, 6.8], "bond_A": [2.12, 2.132, 2.132, 2.131, 2.131, 2.132, 2.132, 2.12], "bader_charge_e": [2.66, 2.66, 2.66, 2.66, 2.66, 2.66, 2.66, 2.66]}, "spacings_between_them_A": [2.299, 2.686, 2.325, 2.687, 2.325, 2.686, 2.3], "their_changes_from_the_crystal's_percent": [-1.2, 0.0, -0.1, 0.0, -0.1, 0.0, -1.2], "each_face's_anions_and_any_foreign_ones_inside": {"top": ["2 O on 4 cations at 2.16 Å, -1.34 e", "2 OH on 1 cation at 1.99 Å, -0.66 e", "2 OH on 2 cations at 2.14 Å, -0.67 e"], "bottom": ["2 O on 4 cations at 2.16 Å, -1.34 e", "2 OH on 1 cation at 1.99 Å, -0.66 e", "2 OH on 2 cations at 2.14 Å, -0.67 e"]}, "cell_A": [[5.038, 0.0, 0.0], [0.0, 5.225, 0.0], [0.0, 0.0, 35.4]], "fractional_positions": {"H": "0.9534 0.1947 0.8026; 0.4536 0.3055 0.8026; 0.8199 0.5844 0.7950; 0.3193 0.9165 0.7950; 0.3198 0.4161 0.2050; 0.8201 0.0844 0.2050; 0.9537 0.6946 0.1974; 0.4538 0.8055 0.1974", "O": "0.7816 0.1225 0.7957; 0.2817 0.3773 0.7957; 0.8483 0.6204 0.7687; 0.3482 0.8797 0.7687; 0.9902 0.2358 0.7184; 0.4902 0.2643 0.7184; 0.9852 0.7573 0.7059; 0.4852 0.7427 0.7059; 0.6123 0.1278 0.6525; 0.1123 0.3721 0.6525; 0.1131 0.8716 0.6307; 0.6131 0.6284 0.6307; 0.9946 0.2365 0.5767; 0.4945 0.2635 0.5767; 0.9942 0.7361 0.5649; 0.4942 0.7638 0.5649; 0.6093 0.1306 0.5104; 0.1093 0.3694 0.5104; 0.1093 0.8693 0.4896; 0.6093 0.6306 0.4896; 0.4942 0.2638 0.4351; 0.9942 0.2362 0.4351; 0.9945 0.7365 0.4233; 0.4945 0.7634 0.4233; 0.6133 0.1283 0.3693; 0.1133 0.3716 0.3693; 0.1125 0.8721 0.3475; 0.6125 0.6278 0.3475; 0.4854 0.2426 0.2941; 0.9854 0.2573 0.2941; 0.4905 0.7642 0.2816; 0.9905 0.7357 0.2816; 0.3484 0.3797 0.2313; 0.8485 0.1203 0.2313; 0.7819 0.6225 0.2043; 0.2819 0.8774 0.2043", "Hf": "0.2321 0.5276 0.7445; 0.7321 0.9724 0.7445; 0.2421 0.0318 0.6795; 0.7421 0.4682 0.6795; 0.2447 0.5331 0.6036; 0.7447 0.9669 0.6036; 0.7443 0.4670 0.5380; 0.2443 0.0330 0.5380; 0.2443 0.5330 0.4621; 0.7443 0.9670 0.4620; 0.7447 0.4669 0.3964; 0.2447 0.0331 0.3964; 0.7423 0.9682 0.3205; 0.2423 0.5318 0.3205; 0.7324 0.4724 0.2555; 0.2324 0.0275 0.2555"}}, "notes_on_the_results": {"doubts": ["The bare film that its change counts from is only metastable, 0.14 J/m² over one that has left the phase, in r²SCAN+rVV10."]}, "run_times": ["a crystal's r²SCAN+rVV10 relaxation in VASP, with steps from PET-MAD (12 atoms): 430 s on 8 vCPUs (AMD EPYC).", "a search of the faces with the learned potential PET-MAD, 7 runs (48 to 60 atoms): 179 to 470 s each on 16 vCPUs (AMD EPYC, Intel Xeon).", "a film's r²SCAN+rVV10 relaxation in VASP, with steps from PET-MAD, 14 runs (48 to 60 atoms): 338 to 1,199 s each on 16 vCPUs (AMD EPYC, Intel Xeon).", "relaxations with the learned potential PET-MAD, 10 runs (48 to 60 atoms): 21 to 94 s each on 8 vCPUs (AMD EPYC, Intel Xeon).", "a film's single points in VASP, in r²SCAN+rVV10, r²SCAN, PBEsol and the LDA, with Bader's charges by critic2, 2 runs (48 to 60 atoms): 915 to 1,134 s each on 16 vCPUs (AMD EPYC, Intel Xeon).", "a film's one-shot HSE06 single point in VASP, after one in r²SCAN+rVV10, 2 runs (48 to 60 atoms): 670 to 690 s each on 16 vCPUs (AMD EPYC).", "a film's HSE06 single point in VASP, after one in r²SCAN+rVV10, 2 runs (48 to 60 atoms): 3,452 to 4,436 s each on 32 vCPUs (AMD EPYC).", "a crystal's single points in VASP, in r²SCAN+rVV10, r²SCAN, PBEsol and the LDA, with Bader's charges by critic2, 2 runs (12 atoms): 212 to 257 s each on 8 vCPUs (AMD EPYC).", "a crystal's one-shot HSE06 single point in VASP, after one in r²SCAN+rVV10, 3 runs (12 atoms): 124 to 157 s each on 8 vCPUs (AMD EPYC).", "a crystal's HSE06 single point in VASP, after one in r²SCAN+rVV10 (12 atoms): 361 s on 16 vCPUs (AMD EPYC).", "a crystal's HSE06 single point in VASP, after one in r²SCAN+rVV10, 2 runs (12 atoms): 583 to 599 s each on 32 vCPUs (AMD EPYC).", "a crystal's r²SCAN+rVV10 relaxation in VASP, with steps from PET-MAD (12 atoms): 473 s on 16 vCPUs (AMD EPYC).", "a crystal's single points in VASP, in r²SCAN+rVV10, r²SCAN, PBEsol and the LDA, with Bader's charges by critic2 (12 atoms): 176 s on 16 vCPUs (AMD EPYC).", "a molecule's r²SCAN+rVV10 relaxation in VASP, and its single points in the other functionals (3 atoms): 457 s on 16 vCPUs (AMD EPYC)."]}